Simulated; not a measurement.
{"formula": "SrMg9Ag2", "space_group": "I4_1/amd", "property": "electric field gradients and quadrupole couplings", "method": {"name": "r²SCAN", "program": "dft", "known_error": "In our tests on 74 crystals, 83 quadrupole couplings of various elements lay typically 10% from the measured ones, and within 25% four times in five, though small ones can be far off."}, "notes": ["The gradients are for atoms at rest. Vzz is the tensor's principal value of largest size. A coupling is the size of eQVzz/h, for the isotope's tabulated quadrupole moment Q (Stone, IAEA, INDC(NDS)-0833, 2021). A site's number counts its element's sites in the structure's order."], "caution": "Some of these results are doubtful; see the notes after them.", "structure": {"origin_choice": 2, "cell": {"a": 12.055, "c": 7.737}, "sites": [["Sr", "4a", 0, 0.75, 0.125], ["Mg", "4b", 0, 0.25, 0.375], ["Mg", "32i", 0.1234, 0.0492, 0.1903], ["Ag", "8d", 0, 0, 0.5]], "relaxed_in": "r²SCAN", "starting_structure": "a calculated one from the Alexandria database"}, "values": {"sites": {"Sr": {"Vzz_1e21_V_per_m2": -0.85, "asymmetry": 0.0, "isotope": "87Sr", "quadrupole_coupling_size_MHz": 6.23, "highest_NQR_line_MHz": 1.04}, "Mg1": {"Vzz_1e21_V_per_m2": 0.43, "asymmetry": 0.0, "Vzz_axis": "along c", "isotope": "25Mg", "quadrupole_coupling_size_MHz": 2.08, "highest_NQR_line_MHz": 0.624}, "Mg2": {"Vzz_1e21_V_per_m2": -0.69, "asymmetry": 0.48, "Vzz_axis": "towards a neighbouring Mg", "isotope": "25Mg", "quadrupole_coupling_size_MHz": 3.31, "highest_NQR_line_MHz": 0.953}, "Ag": {"Vzz_1e21_V_per_m2": 2.5, "asymmetry": 0.54}}}, "ground_state": {"method": "r²SCAN", "program": "dft", "energy_above_hull_meV_per_atom": 0, "magnetic_order": "none"}, "notes_on_the_results": {"notes": ["At Sr and Ag, a coarser mesh of k-points may change the gradient by up to a quarter, or by 0.04 × 10²¹ V/m² where it is small."]}, "run_times": {"this_property": ["r²SCAN single point with electric field gradients, 2 runs (24 atoms): 14 s (160 k-points) and 47 s (360 k-points) on 16 vCPUs (Intel Xeon)."]}}